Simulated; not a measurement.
{"formula": "AgGaCr4Se8", "space_group": "F-43m", "property": "magnetic ordering temperature, exchange couplings and magnons", "method": {"name": "r²SCAN fit to collinear orders' energies, with a classical Monte Carlo", "program": "The DFT code and UppASD 6.0.2", "known_error": "On insulators in our tests, it came within a quarter of the measured ordering temperature for 8 of 17, and was mostly too high."}, "notes": ["The couplings are from the energies of collinear orders, with the relaxed crystal held. 9 runs were made, in cells of up to 28 atoms. The k-meshes have 32 to 64 points.", "The magnons are from linear spin-wave theory without anisotropy.", "The Curie–Weiss temperature is much rougher than an ordering temperature, and can have the wrong sign where couplings compete.", "A coupling's neighbours are the number of such pairs that an atom of its first site has, on average.", "With the same couplings, quantum spins S would have mean-field and Curie–Weiss temperatures (S + 1)/S times as large as these classical ones.", "For Cr, Mn, Fe and Ni, r²SCAN's couplings are about 1.2 to 2.2 times too strong (judging by Alaei et al., arXiv:2504.15764). Classical spins order too low, which partly hides that in the temperature.", "The remaining notes are on the crystal's structure and ground state.", "r²SCAN can choose the wrong magnetic order, or give one to a crystal that really has none."], "caution": "Some of these results are doubtful; see the notes after them.", "structure": {"cell": {"a": 10.648}, "sites": [["Ag", "4a", 0, 0, 0], ["Ga", "4c", 0.25, 0.25, 0.25], ["Cr", "16e", 0.6287, 0.6287, 0.6287], ["Se", "16e", 0.3838, 0.3838, 0.3838], ["Se", "16e", 0.8616, 0.8616, 0.8616]], "relaxed_in": "r²SCAN", "starting_structure": "a guess, made by putting other elements into another crystal's structure, and relaxing or resizing it with learned potentials"}, "values": {"curie_temperature_K": 134, "mean_field_temperature_K": 341, "curie_weiss_temperature_K": 341, "model_keeps_the_order": true, "magnon_bandwidth_meV": 78, "spin_wave_stiffness_meV_Å2": 73, "exchange_stiffness_pJ_per_m": 1.2, "mean_spins_with_what_they_induce_μB": {"Cr": 3.0}, "chief_couplings": [{"pair": "Cr–Cr", "distance_Å": 3.65, "neighbours": 3, "J_meV": 24.8}, {"pair": "Cr–Cr", "distance_Å": 3.88, "neighbours": 3, "J_meV": 4.6}]}, "ground_state": {"method": "r²SCAN", "program": "dft", "energy_above_hull_meV_per_atom": 0, "magnetic_order": "ferromagnetic"}, "notes_on_the_results": {"notes": ["They are fitted to E = −Σ J e·e over pairs of unit vectors, so a positive J favours parallel spins. There are 3 couplings, out to 6.5 Å, which take in those of longer bonds. Of the couplings, 1 is too small to tell from none, and taken as none. The fit misses the energies by 3.4 meV per spin, where those energies span 64 meV per spin. So large a misfit could hide weak couplings that matter, so the results are rough.", "All of one atom's couplings add up to: Cr +88.0 meV.", "In the model this order is stable against every small turn, so no spiral, canting or other order lies lower.", "The remaining notes are on the crystal's structure and ground state.", "The gap depends on the magnetic order: on the k-points of the final runs in r²SCAN, an order with opposed spins at +1.1 meV per Cr has a gap about 0.6 eV wider than the given order's.", "Calculated moments can open a gap as narrow as this crystal's in one that is really a metal, as r²SCAN's do in TaSe₂, though a real gap may also be wider."]}, "run_times": {"this_property": ["r²SCAN single point, 2 runs (14 atoms, 4×4×4 k-mesh, spin-polarised): 15 to 24 s each on 4 vCPUs (AMD EPYC).", "r²SCAN single point, 7 runs (28 atoms, spin-polarised): from 20 s (32 k-points) to 52 s (36 k-points) on 16 vCPUs (AMD EPYC), summing to 3.6 min.", "UppASD, classical Heisenberg Monte Carlo temperature scan with the model's ground state and spin waves (4 spins and 12 couplings per cell, supercells of some thousands of spins): 13 s on 16 vCPUs (Intel Xeon).", "Together these used 64 vCPU-minutes."]}}